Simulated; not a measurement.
{"formula": "BaFeNpO5", "space_group": "C2/c", "property": "Mössbauer parameters", "of": {"nucleus": "57Fe"}, "method": {"name": "r²SCAN", "program": "dft"}, "notes": ["The parameters are for atoms at rest. Velocities are for the γ ray of 14.41 keV. They are calculated without the U, on the structure and in the magnetic order that r²SCAN+U gave. The splitting has the sign of eQVzz, for the excited level's tabulated quadrupole moment Q of +160 mb (Stone, IAEA, INDC(NDS)-0833, 2021).", "The isomer shift is against α-iron, at room temperature, from the density at the nucleus by a straight line that is fitted to the measured shifts of 37 sites. It puts iron(III) oxides about 0.1 mm/s too high, and high-spin iron(II) salts as much too low. A negative field opposes the moment. The field isn't given as a value for a crystal with a gap, or with O, S, F, Cl or Br, since in high-spin iron(III) salts the functional gives only about 55% of the measured one, and in high-spin iron(II) salts the orbital and dipolar parts, which are left out, can cancel most of it.", "Spin–orbit coupling is left out, which can move the gradients at and beside Np. In our tests it moved some heavy elements' by next to nothing, and Bi's in Bi₂Se₃ by over half.", "The gradients are those of the magnetic state, whose order, uneven filling of the orbitals or slight distortion can give a site a gradient or an asymmetry that the structure's symmetry forbids.", "The remaining notes are on the crystal's structure and ground state.", "The ground state's moments on neptunium are the spins alone, without the orbital moments that spin–orbit coupling brings. The real moments on neptunium, and their order, may be quite different, or they may vanish.", "In our tests on oxides, the gap in r²SCAN with a U missed measured ones by 0.5 eV on average, and was about as often too wide as too narrow.", "r²SCAN+U can choose the wrong magnetic order, or give one to a crystal that really has none."], "caution": "The crystal's structure or ground state is in some doubt; see the notes after the results.", "structure": {"cell": {"a": 6.916, "b": 9.982, "c": 8, "beta": 111.1}, "sites": [["Ba", "4e", 0, 0.329, 0.25], ["Fe", "4e", 0, 0.6843, 0.25], ["Np", "4a", 0, 0, 0], ["O", "4e", 0, 0.0658, 0.25], ["O", "8f", 0.0801, 0.1932, 0.5897], ["O", "8f", 0.1946, 0.4479, 0.9171]], "relaxed_in": "r²SCAN+U (U = 2.5 eV on Fe and 1 eV on Np)", "starting_structure": "a calculated one from the Alexandria database"}, "values": {"sites": {"Fe": {"isomer_shift_mm_per_s": 0.78, "quadrupole_splitting_mm_per_s": -1.73, "Vzz_1e21_V_per_m2": -10.4, "asymmetry": 0.0, "Vzz_axis": "at 63° to its shortest bond (to O)", "contact_hyperfine_field_T": null, "spin_moment_in_atomic_sphere_μB": 3.33}}}, "ground_state": {"method": "r²SCAN+U", "program": "dft", "energy_above_hull_meV_per_atom": 127, "magnetic_order": "ferromagnetic"}, "notes_on_the_results": {"notes": ["At Fe the calculation gives a contact hyperfine field of −25.2 T.", "By Löwdin's projections, Fe's d orbitals hold 6.20 electrons, and dxy + dx²−y² − (dxz + dyz)/2 − dz² is −0.66, with z along the axis of Vzz. These counts move charge from anions to cations, so they compare only between sites with like neighbours, and to about 0.03 electron. A positive imbalance makes Vzz more positive, but uneven p orbitals, which aren't counted, often outweigh it.", "The remaining notes are on the crystal's structure and ground state.", "The electrons with a U may settle in several states, and this is the lowest that a search found in this cell."]}, "run_times": {"this_property": ["r²SCAN single point (16 atoms, 45 k-points, spin-polarised): 66 s on 4 vCPUs (Intel Xeon).", "r²SCAN single point, 2 runs (16 atoms, 180 k-points, spin-polarised): 38 to 61 s each on 16 vCPUs (Intel Xeon).", "r²SCAN single point with electric field gradients (16 atoms, 180 k-points, spin-polarised): 44 s on 16 vCPUs (Intel Xeon).", "Together these used 43 vCPU-minutes."]}}